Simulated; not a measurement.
{"formula": "Mg4TeSe2S", "space_group": "P-4m2", "property": "Seebeck coefficient against doping and temperature", "of": {"carriers": "electrons"}, "method": {"name": "Boltzmann equation at a constant relaxation time, on HSE06's bands with spin–orbit coupling, as our own script fitted them to its levels and r²SCAN's", "program": "The DFT code and BoltzTraP2 26.3.1", "known_error": "In our only tests with gaps over 1 eV in r²SCAN, on three oxides and TiCoSb, whose gaps reach 2.2 eV, it fell short of all 14 measured coefficients, typically by a third. Our checks add no k-points between the lines that a note describes, so a value can occasionally be off by several times what they show, above all where many bands cross near an edge, as in a supercell."}, "notes": ["Each mass is that of one parabolic band with as many electrons and the same conductivity or Seebeck coefficient.", "The values without an axis are for grains of all orientations side by side.", "While one sign of carrier conducts, the coefficient depends on how the relaxation time changes with energy, and not on its length. The second set of values has scattering in proportion to the density of states, which in doped crystals missed measurements by more, nearly always falling short, and sometimes had the wrong sign.", "Doping only moves the Fermi level in the static crystal's bands, which is crude at 10²¹ per cm³. Phonon drag and polarons are left out, and whether the crystal can be so doped or so heated isn't calculated.", "The remaining notes are on the crystal's structure and ground state.", "The gap in r²SCAN+rVV10 is typically 20 to 30% too narrow, by our tests."], "caution": "Some of these results are doubtful; see the notes after them.", "structure": {"cell": {"a": 4.259, "c": 11.794}, "sites": [["Mg", "2g", 0, 0.5, 0.1467], ["Mg", "2g", 0, 0.5, 0.6077], ["Te", "1a", 0, 0, 0], ["Se", "2f", 0.5, 0.5, 0.2702], ["S", "1d", 0, 0, 0.5]], "relaxed_in": "r²SCAN+rVV10", "starting_structure": "a calculated one, made by putting other elements into a structure from the Materials Project or the Crystallography Open Database and relaxing it with the learned potential PET-OMat"}, "values": {"net_doping_per_cm3": [1e+18, 1e+19, 1e+20, 1e+21], "seebeck_coefficient_microvolt_per_K": {"300 K": [-301, -127, -33, null], "600 K": [-392, -204, -67, null], "900 K": [-449, -256, -103, null]}, "seebeck_coefficient_with_scattering_by_density_of_states_microvolt_per_K": {"300 K": [-255, -89, -15, null], "600 K": [-341, -156, -32, null], "900 K": [-392, -201, -49, null]}, "seebeck_coefficient_by_axis_microvolt_per_K": {"a": {"300 K": [-301, -127, -34, null], "600 K": [-393, -204, -68, null], "900 K": [-449, -257, -104, null]}, "c": {"300 K": [-301, -127, -33, null], "600 K": [-392, -204, -66, null], "900 K": [-448, -255, -100, null]}}, "conductivity_over_relaxation_time_1e18_per_ohm_m_s": {"300 K": [0.12, 1.2, 10, null], "600 K": [0.12, 1.1, 9.9, null], "900 K": [0.11, 1.1, 9.6, null]}, "conductivity_over_relaxation_time_by_axis_1e18_per_ohm_m_s": {"a": {"300 K": [0.12, 1.2, 10, null], "600 K": [0.11, 1.1, 9.8, null], "900 K": [0.11, 1.1, 9.5, null]}, "c": {"300 K": [0.13, 1.2, 10, null], "600 K": [0.12, 1.2, 10, null], "900 K": [0.11, 1.1, 9.7, null]}}, "fermi_level_above_the_conduction_band_bottom_eV": {"300 K": [-0.02, 0.07, 0.31, null], "600 K": [-0.1, 0.03, 0.3, null], "900 K": [-0.21, -0.02, 0.29, null]}, "conductivity_mass_in_electron_masses": {"300 K": [0.23, 0.24, 0.28, null], "600 K": [0.24, 0.25, 0.29, null], "900 K": [0.26, 0.26, 0.29, null]}, "seebeck_mass_in_electron_masses": {"300 K": [0.22, 0.22, 0.24, null], "600 K": [0.23, 0.23, 0.25, null], "900 K": [0.24, 0.24, 0.27, null]}, "highest_power_factor_over_relaxation_time_1e10_W_per_m_K2_s": {"300 K": 1.9, "600 K": 5.3, "900 K": 14}, "doping_at_that_power_factor_per_cm3": {"300 K": 9e+18, "600 K": 3e+19, "900 K": 3e+20}, "seebeck_coefficient_at_that_power_factor_microvolt_per_K": {"300 K": -134, "600 K": -134, "900 K": -80}, "with_a_coefficient_of_at_least_100_microvolt_per_K": {"highest_power_factor_over_relaxation_time_1e10_W_per_m_K2_s": {"900 K": 10}, "doping_at_that_power_factor_per_cm3": {"900 K": 1e+20}, "seebeck_coefficient_at_that_power_factor_microvolt_per_K": {"900 K": -101}}, "gap_of_these_bands_eV": 2.8}, "ground_state": {"method": "r²SCAN+rVV10", "program": "dft", "energy_above_hull_meV_per_atom": 48, "magnetic_order": "none"}, "notes_on_the_results": {"notes": ["The bands are r²SCAN's, corrected by a fit to HSE06's own levels at 52 k-points. Near the edges the fit misses a point that is left out of it by about 1 meV, on average.", "The bands have a gap of 2.80 eV, against a gap of 2.56 eV in r²SCAN with spin–orbit coupling.", "Within 0.3 eV of their bottom, the conduction bands have minima at Γ (one valley).", "The sums count the calculated bands' states within 1.2 eV of the band edges, with BoltzTraP2's limit on the Fermi function's argument (fd._FD_XMAX) set to 60. For the second set, our script finds the mean squared velocity at each energy in bins of 0.005 meV, on up to eight randomly shifted k-meshes.", "BoltzTraP2 interpolated the bands from 800 k-points that symmetry leaves distinct, and misses further points near the edges by about 1 meV. The crystal's lattice planes lie up to 11.8 Å apart, so each k-point near a band edge was put on a line of 16 across the zone, at right angles to those planes. As a check, the sums were repeated with lines of half as many, and with a Fourier series that is smoother from one line to the next, each time with other random shifts. That changes the given tables of Seebeck coefficients and conductivities by 2% or less, with a coefficient's size taken as at least 86 μV/K and at most 500.", "A null Seebeck coefficient at one doping is where the Fermi level would lie over 0.5 eV beyond the gap, which wasn't calculated.", "The highest power factor is sought among the dopings of 10¹⁷ to 10²¹ per cm³ that give the coefficient the carriers' own sign, and leave the Fermi level within 0.5 eV of the gap. At 900 K it is still rising at one of those limits. At 900 K its coefficient is under 100 μV/K in size, so the carriers' own conduction of heat would leave a poor thermoelectric."]}, "run_times": {"this_property": ["r²SCAN single point, 2 runs (8 atoms): 8 s (50 k-points) and 14 s (196 k-points) on 4 vCPUs (AMD EPYC).", "r²SCAN single point with band energies, 2 runs (8 atoms, 50 k-points): 8 s (bands at 11 k-points) and 14 s (bands at 41 k-points) on 4 vCPUs (AMD EPYC).", "r²SCAN+SOC single point with band energies, 4 runs (8 atoms, 50 k-points): from 13 s (bands at 30 k-points) to 27 s (bands at 116 k-points) on 16 vCPUs (AMD EPYC), summing to 92 s.", "r²SCAN+SOC single point with band energies, 3 runs (8 atoms, 50 k-points): from 24 s (bands at 6 k-points) to 24 s (bands at 4 k-points) on 4 vCPUs (AMD EPYC), summing to 72 s.", "Gaussian-process model of a hybrid's correction to the bands, 3 runs: 1 to 2 s each on 4 vCPUs (Intel Xeon), summing to 5 s.", "HSE06+SOC single point with band energies, 2 runs (8 atoms, 16 k-points, light settings): 2.1 min (bands at 26 k-points) and 2.2 min (bands at 20 k-points) on 16 vCPUs (AMD EPYC).", "r²SCAN+SOC single point with band energies, 4 runs (8 atoms, 50 k-points): from 61 s (bands at 120 k-points) to 70 s (bands at 121 k-points) on 16 vCPUs (Intel Xeon), summing to 4.3 min.", "BoltzTraP2, band interpolation and Boltzmann transport, 3 runs (8 atoms, 12 bands): from 22 s (428 irreducible k-points) to 30 s (800 irreducible k-points) on 4 vCPUs (AMD EPYC), summing to 75 s.", "BoltzTraP2, band interpolation and search for valleys (8 atoms, 12 bands, 325 irreducible k-points): 9 s on 4 vCPUs (AMD EPYC).", "Together these used 3.0 vCPU-hours."]}}